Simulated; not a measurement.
{"formula": "LaYCo4B4", "space_group": "P4/mmm", "property": "optical response and colour of a metal", "method": {"name": "r²SCAN", "program": "dft", "known_error": "In our tests on 21 metals, its reflectance near 633 nm missed the measured one by 4 percentage points in the median, but by 19 to 28 in copper, TiN and AuAl₂, and in an earlier test by 38 in VN."}, "notes": ["The spectrum is that of independent particles, without local fields or spin–orbit coupling. The free electrons' damping isn't calculated, but taken as 0.1 eV. The transitions between bands are smeared by 0.1 eV, and their lifetimes, which would smooth peaks and dips, are left out.", "A reflectance is a flat surface's at normal incidence, and the colour is that of its mirror reflection in daylight. They and ε are means over polarisations. The film is free-standing and has that mean ε, and the sunlight is AM1.5G. The sphere is far smaller than the wavelength, and a value for a range is a mean over photon energy. The dip is the lowest clear local minimum from 390 to 750 nm, and its place is only rough.", "r²SCAN misplaces the f levels of La, so the transitions from or to them are unreliable.", "The lowest plasmon is taken as the first energy at which ε₁ rises through zero with an ε₂ under 2, or under 5 if that zero is sharp. The strongest peak of energy loss can lie far higher. Over 8 eV ε₁ often grazes zero, so the plasmon can be many eV wide, and another zero could have counted. Its energy hasn't been tested against measurement.", "The remaining notes are on the crystal's structure and ground state.", "r²SCAN puts the magnetic metals Cr, Fe and Co too low in energy beside many of their compounds, so one that has been made can seem unstable, most of all where that element is among its competing phases."], "structure": {"cell": {"a": 3.555, "c": 9.864}, "sites": [["La", "1a", 0, 0, 0], ["Y", "1d", 0.5, 0.5, 0.5], ["Co", "4i", 0, 0.5, 0.2632], ["B", "2g", 0, 0, 0.3519], ["B", "2h", 0.5, 0.5, 0.1766]], "relaxed_in": "r²SCAN", "starting_structure": "a guess, made by putting other elements into another crystal's structure, and relaxing or resizing it with learned potentials"}, "values": {"unscreened_plasma_energy_of_free_electrons_eV": 3.37, "least_unscreened_plasma_energy_over_polarisations_eV": 3.16, "polarisation_of_plasmon_and_onset": "along c", "lowest_plasmon_eV": 14.24, "interband_onset_eV": null, "reflectance_percent": {"450 nm": 40, "550 nm": 48, "633 nm": 51, "650 nm": 52}, "permittivity_at_633_nm": {"ε1": 2.1, "ε2": 17}, "dip_in_reflectance": {"wavelength_nm": 410, "reflectance_percent": 36}, "interband_ε2": {"0.5 eV": 46, "0.75 eV": 27, "1 eV": 32, "1.25 eV": 23, "1.5 eV": 20, "2 eV": 16, "3 eV": 9.4, "5 eV": 7.3}, "colour_CIELAB": {"L*": 75, "a*": 0, "b*": 9, "C*": 9}, "sunlight_absorbed_by_an_opaque_piece_percent": 47, "daylight_through_a_10_nm_film_percent": 30, "width_of_hyperbolic_range_eV": 0.0, "absorption_of_a_small_sphere_in_water_um2_per_um3": {"400 to 700 nm": 19, "700 to 1350 nm": 5.8}, "mean_interband_ε2_from_800_to_2500_nm": 28}, "ground_state": {"method": "r²SCAN", "program": "dft", "energy_above_hull_meV_per_atom": 1, "magnetic_order": "none"}, "notes_on_the_results": {"notes": ["The free electrons' plasma energy is 3.37 eV (3.2 across c and 3.8 along c). The plasmon is given for light polarised along c, where the crystal conducts best. That polarisation's ε₁ first rises through zero at 0.88 eV, but with an ε₂ of 34 that is too damped to count as a plasmon. The lowest zero that is sharp, or has little loss, is the plasmon at 14.24 eV.", "For light polarised along c, the ε₂ of the transitions between bands is already over 1 at 0.3 eV, the lowest energy that is looked at, so no onset is given. A clear window, in which it stays under 1 just above the plasmon, is looked for only where the plasmon lies under 5 eV.", "At 633 nm, by axis, ε is 5.1 + 21i across c and −3.9 + 8.4i along c.", "The absorption of a small sphere of it in water has no strong, clear peak between 0.5 and 5 eV, but rises to 63 μm² per μm³ by 5 eV. The sphere's plasmon needs ε₁ near −3.5 and a small ε₂.", "From 3.78 eV to 5.37 eV, ε₁ is negative for one polarisation and positive for another, and that is the widest of several such stretches. But to count as hyperbolic it has to be larger in size than ε₂ in both, and no such range is 0.05 eV wide. Within that stretch it comes nearest at 4.88 eV, where ε is −2.0 + 7.0i across c and 4.6 + 8.5i along c."]}, "run_times": {"this_property": ["r²SCAN single point with independent-particle optics (10 atoms, 432 k-points, 130 bands, k·p interpolation between the k-points): 89 s on 4 vCPUs (AMD EPYC)."]}}